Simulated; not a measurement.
{"formula": "La3YTi4O14", "space_group": "R-3m", "property": "surface energy and band edges", "of": {"face": "(2 0 -2 5)", "terminations": ["O, with O at 0.20 Å and La3TiO4 at 0.42 Å beneath it as cut", "2 O, with O at 0.47 Å beneath it as cut"]}, "method": {"name": "r²SCAN on a slab", "program": "dft"}, "notes": ["The cut parts a slightly buckled plane of atoms, and a face that ends in the whole plane can have very different values.", "The cut breaks 7.7 La–O (2.28 to 2.60 Å), 7.7 Ti–O (1.98 Å) and 2.6 Y–O (2.13 to 2.56 Å) bonds per nm², for the two new faces together.", "The slab's two sides differ, so its energy and stress are their means, and any pair of numbers is in the order of the terminations.", "The slab is bare and stoichiometric. A learned potential (PET-OMat) chose its cut.", "The remaining notes are on the crystal's structure and ground state.", "In a wide-gap oxide of Ti, V, Nb, Ta, Mo or W, the gap in r²SCAN is typically 0 to 15% below the measured edge of absorption, by our tests."], "caution": "Some of these results are doubtful; see the notes after them.", "structure": {"cell": {"a": 7.314, "c": 17.926}, "sites": [["La", "9d", 0.5, 0, 0.5], ["Y", "3a", 0, 0, 0], ["Ti", "3b", 0, 0, 0.5], ["Ti", "9e", 0.5, 0, 0], ["O", "6c", 0, 0, 0.1188], ["O", "18h", 0.1321, 0.8679, 0.441], ["O", "18h", 0.134, 0.866, 0.6902]], "relaxed_in": "r²SCAN", "starting_structure": "a calculated one from the Materials Project", "slab": {"atoms": 176, "thickness_A": 19.0, "surface_cell": {"a": 7.31, "b": 16.36, "gamma": 102.9}}}, "values": {"mean_surface_energy_J_per_m2": null, "ionisation_energy_eV": null, "electron_affinity_eV": null}, "ground_state": {"method": "r²SCAN", "program": "dft", "energy_above_hull_meV_per_atom": 50, "magnetic_order": "none"}, "notes_on_the_results": {"notes": ["As cut, the slab has an electric field inside, from a polar cut or from charge that passes between its sides, and it wasn't relaxed. Another termination of this face needn't have one. Such a field tilts a slab's levels, and makes its energy depend on its thickness. So its figures are unreliable, and none is given as a value."], "on_the_method": {"known_error": "None applies, since it gives no value."}}, "run_times": {"this_property": ["The learned potential PET-OMat, first guess at the structure, which DFT may not use (22 atoms): 15 s on 4 vCPUs (AMD EPYC).", "The learned potential PET-OMat, screening and relaxations of candidate slabs, 6 runs (at most 128 atoms): from 93 s (1 face) to 6.6 min (12 faces) on 16 vCPUs, summing to 18 min.", "r²SCAN single point, 21 runs: from 16 s (22 atoms, 66 k-points) to 5.2 min (110 atoms, 48 k-points, cell with vacuum) on 16 vCPUs, summing to 37 min.", "r²SCAN single point, 4 runs (176 atoms, 32 k-points, cell with vacuum): 7.5 to 8.2 min each on 32 vCPUs (AMD EPYC), summing to 31 min.", "r²SCAN single point, 5 runs (22 atoms): from 11 s (45 k-points) to 26 s (99 k-points) on 4 vCPUs (Intel Xeon), summing to 82 s.", "r²SCAN relaxation in a fixed cell, 2 runs (6 k-points, cell with vacuum): 45 s (66 atoms, 7 steps) and 2.2 min (110 atoms, 14 steps) on 16 vCPUs (AMD EPYC).", "r²SCAN single point with band energies (110 atoms, 6 k-points, bands at 17 k-points, cell with vacuum): 1.8 min on 16 vCPUs (AMD EPYC).", "r²SCAN single point with band energies (22 atoms, 3×3×3 k-mesh, bands at 1 k-point): 5 s on 4 vCPUs (Intel Xeon).", "HSE06 single point with band energies (22 atoms, 3×3×3 k-mesh, bands at 5 k-points): 31 s on 16 vCPUs (AMD EPYC).", "Together these used 33 vCPU-hours.", "These runs were for 9 cuts of its faces together."]}}